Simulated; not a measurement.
{"formula": "BiIn2CrS6", "space_group": "P2_1/m", "property": "one free layer's structure and bands, and the energy to peel it off the crystal", "method": {"name": "r²SCAN+rVV10", "program": "dft", "known_error": "Layers with moments or a Hubbard U are all but untested against measurement, and in our tests of r²SCAN+rVV10 on others its exfoliation energies lay within the wide scatter of measurements for three crystals and 35% under the one measurement for a fourth, and of gapless layers only graphene has been compared, whose work function it put 0.3 eV too low."}, "notes": ["The layer's values leave out spin–orbit coupling.", "The free layer keeps the order of spins that it has within the crystal, and no other was tried.", "r²SCAN can give a metal moments that the real one lacks, so the layer's may be false, and so may the bands that it has with them.", "The layer was relaxed with about 14 Å of vacuum between its images, keeping its symmetry, and wasn't tested for distortions or unstable vibrations. Its cell is converged to about 0.3% by its stress, with any steps made between relaxations in fixed cells.", "The space group and the ground state are the bulk crystal's, as are the sizes of the errors in the later notes, though their warnings about the method hold for the layer too.", "The remaining notes are on the crystal's structure and ground state.", "Without a U, r²SCAN+rVV10 can turn an insulating sulfide or selenide with moments into a metal, as r²SCAN did GaV₄S₈ in our tests, though most such metals had no gap in HSE06 either.", "r²SCAN+rVV10 can give a metal moments that are too large, or that the real one lacks, and can choose the wrong order."], "caution": "Some of these results are doubtful; see the notes after them.", "values": {"exfoliation_energy_meV_per_Å2": null, "exfoliation_energy_without_relaxing_the_layer_meV_per_Å2": 89.3, "layer_band_gap_eV": null, "layer_spacing_in_the_crystal_Å": 9.87, "shortest_contact_between_layers_Å": 3.11}, "structure": {"free_layer": {"layer_group_in_its_standard_setting": "p2_1/m11", "cell": {"a": 3.779, "b": 12.565, "gamma": 90.0}, "columns": ["element", "x", "y", "height_Å", "moment_within_its_sphere_μB"], "atoms": [["Bi", 0.75, 0.3669, -5.583, 0.0], ["Bi", 0.25, 0.6331, 5.583, 0.0], ["In", 0.25, 0.3719, -2.225, -0.01], ["In", 0.25, 0.8951, -0.622, -0.01], ["In", 0.75, 0.1049, 0.622, 0.01], ["In", 0.75, 0.6281, 2.225, 0.01], ["Cr", 0.75, 0.6705, -1.78, -2.63], ["Cr", 0.25, 0.3295, 1.78, 2.63], ["S", 0.25, 0.4932, -4.874, 0.0], ["S", 0.75, 0.2593, -3.479, 0.0], ["S", 0.25, 0.7398, -2.644, 0.12], ["S", 0.75, 0.0026, -1.628, 0.0], ["S", 0.75, 0.4918, -1.502, 0.03], ["S", 0.25, 0.2439, -0.231, -0.05], ["S", 0.75, 0.7561, 0.231, 0.05], ["S", 0.25, 0.5082, 1.502, -0.03], ["S", 0.25, 0.9974, 1.628, 0.0], ["S", 0.75, 0.2602, 2.644, -0.12], ["S", 0.25, 0.7407, 3.479, 0.0], ["S", 0.75, 0.5068, 4.874, 0.0]], "relaxed_in": "r²SCAN+rVV10"}, "bulk_crystal": {"cell": {"a": 11.129, "b": 3.828, "c": 12.235, "beta": 116.25}, "sites": [["Bi", "2e", 0.2022, 0.25, 0.11], ["In", "2e", 0.592, 0.25, 0.1431], ["In", "2e", 0.9671, 0.25, 0.7208], ["Cr", "2e", 0.2719, 0.25, 0.5935], ["S", "2e", 0.0718, 0.25, 0.4273], ["S", "2e", 0.2298, 0.25, 0.7616], ["S", "2e", 0.5887, 0.25, 0.9315], ["S", "2e", 0.6065, 0.25, 0.3695], ["S", "2e", 0.7347, 0.25, 0.723], ["S", "2e", 0.9605, 0.25, 0.1061]], "relaxed_in": "r²SCAN+rVV10", "starting_structure": "a calculated one from the Open Quantum Materials Database"}}, "ground_state": {"method": "r²SCAN+rVV10", "program": "dft", "energy_above_hull_meV_per_atom": 128, "magnetic_order": "antiferromagnetic", "kind_of_order_is_decided_in_this_method": false}, "notes_on_the_results": {"notes": ["As the free layer relaxes it breaks or forms bonds (In–S goes from 2.60 to 3.06 Å), so it's no longer the crystal's layer. So the relaxed layer's figures are unreliable, and none is given as a value. Its structure is given as its runs left it.", "The shortest contact between the crystal's layers is Bi–S, which may be partly a chemical bond, unlike those in the van der Waals crystals of our tests.", "The longer bonds between the layers would make the crystal count as three-dimensional if all were about 0.1 Å shorter, so calling it layered says little about how firmly the layers hold.", "The remaining notes are on the crystal's structure and ground state.", "Started from a learned potential's guess instead, DFT relaxes the crystal into another form, with space group P2_1/m and 23.88 Å³ per atom, which is 34 meV per atom lower, and which the energy above the hull doesn't count.", "The magnetic order is undecided, since the lowest states are too close to rank with confidence."]}, "run_times": {"this_property": ["r²SCAN+rVV10 single point, 12 runs (spin-polarised): from 46 s (20 atoms, 75 k-points, cell with vacuum) to 6.8 min (40 atoms, 300 k-points) on 16 vCPUs (AMD EPYC), summing to 37 min.", "r²SCAN+rVV10 relaxation in a fixed cell, 4 runs (20 atoms, 75 k-points, spin-polarised, cell with vacuum): from 2.0 min (6 steps) to 2.9 min (9 steps) on 16 vCPUs (AMD EPYC), summing to 8.9 min.", "r²SCAN+rVV10 single point with band energies (20 atoms, 75 k-points, bands at 74 k-points, spin-polarised, cell with vacuum): 2.8 min on 16 vCPUs (AMD EPYC).", "Together these used 13 vCPU-hours."]}}